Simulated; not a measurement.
{"formula": "GdAmV2O8", "space_group": "I-4m2", "property": "effective masses", "method": {"name": "r²SCAN without spin–orbit coupling or phonons, as the bare bands' conductivity masses, averaged over each edge's carriers at 300 K", "program": "The DFT code and BoltzTraP2 26.3.1"}, "notes": ["A carrier's mass is the harmonic mean over directions.", "The distance to the next band is the least at one k-point, among the states within 0.1 eV of the edge.", "The masses are averaged over magnetic domains.", "The moments are held in their order, which a real crystal may have lost at 300 K. Another order, even of nearly the same energy, can halve or double a heavy mass.", "Values are capped at 50 mₑ. A heavier mass is only rough, and the interpolation's noise can make it far too light.", "In reality an actinide's 5f bands are much changed by spin–orbit coupling and by correlation, which are left out, so the figures for any edge that is made of them are only a rough guide.", "The remaining notes are on the crystal's structure and ground state.", "Nearly all the compounds of Am from which the hull is built are copies of like elements' compounds, so a missing competing phase is likelier than usual.", "A partly filled 5f shell has several states in r²SCAN, and a calculation can end in one that is up to 0.1 eV per atom above the lowest, with another gap and another ranking of the magnetic orders. In our tests against measurement, r²SCAN bound trivalent americium too weakly, by about 0.8 eV for each Am atom, and tetravalent by 0.4. So it can make americium divalent where it really isn't.", "The ground state's moments on americium are the spins alone, without the orbital moments that spin–orbit coupling brings. In trivalent americium, the usual kind, the orbital moment cancels the spin, so americium may really have no moment.", "r²SCAN puts the filled 5f levels of americium too high and the empty ones too low, so the real gap may be much wider than r²SCAN's, as it was by 1.5 to 2 eV in our tests of three dioxides.", "The ground state's two gaps alone don't show whether spin–orbit coupling has inverted the bands.", "With spin–orbit coupling a gap in r²SCAN is usually too narrow, unless the bands are inverted, so it needn't be nearer the real one than the gap without.", "r²SCAN can choose the wrong magnetic order, or give one to a crystal that really has none."], "caution": "Some of these results are doubtful; see the notes after them.", "values": {"electron_mass_mₑ": "over 50", "electron_masses_by_direction_mₑ": {"in the ab plane": "over 50", "along c": 24}, "electron_density_of_states_mass_mₑ": 24, "effective_density_of_conduction_states_at_300_K_per_cm3": 2.9e+21, "distance_to_the_next_conduction_band_of_its_spin_eV": 0.57, "hole_mass_mₑ": 31, "hole_masses_by_direction_mₑ": {"in the ab plane": "over 50", "along c": 15}, "hole_density_of_states_mass_mₑ": 14, "effective_density_of_valence_states_at_300_K_per_cm3": 1.3e+21, "distance_to_the_next_valence_band_of_its_spin_eV": 0.09}, "structure": {"cell": {"a": 7.257, "c": 6.378}, "sites": [["Gd", "2a", 0, 0, 0], ["Am", "2c", 0, 0.5, 0.25], ["V", "2b", 0, 0, 0.5], ["V", "2d", 0, 0.5, 0.75], ["O", "8i", 0.1804, 0, 0.6729], ["O", "8i", 0.3169, 0, 0.0812]], "relaxed_in": "r²SCAN", "starting_structure": "a guess, made by putting other elements into another crystal's structure, with its cell estimated from like compounds, by learned potentials and a fit to DFT's volumes"}, "ground_state": {"method": "r²SCAN", "program": "dft", "energy_above_hull_meV_per_atom": 1, "magnetic_order": "antiferromagnetic"}, "notes_on_the_results": {"notes": ["Electrons: 280 mₑ in the ab plane and 23.8 along c, with a harmonic mean of 61. Their density-of-states mass, with all bands and valleys, is 23.5 mₑ. At the edge's own wavevector, the next band of its spin lies 1.25 eV higher. Among the states within 0.1 eV of the edge, that vertical distance falls to about 0.57 eV.", "Holes: 68 mₑ in the ab plane and 14.8 along c, with a harmonic mean of 30.9. Their density-of-states mass, with all bands and valleys, is 13.6 mₑ. At the edge's own wavevector, the next band of its spin lies 0.10 eV lower. Among the states within 0.1 eV of the edge, that vertical distance falls to about 0.09 eV.", "The gap of these bands, 0.66 eV, is well under HSE06's, 2.97, so their edges may be other states than the real ones, or have other shapes.", "The magnetic cell is twice as large as the crystal's primitive cell. That folds the bands, so the next band can be the same one, brought from another wavevector."], "on_the_method": {"known_error": "We have no test on magnets or on bands as narrow as its electrons' and holes', whose masses depend strongly on the functional, and whose real carriers often hop as small polarons."}}, "run_times": {"this_property": ["r²SCAN single point with band energies, 4 runs (24 atoms, 108 k-points, spin-polarised): from 77 s (bands at 40 k-points) to 3.1 min (bands at 320 k-points) on 16 vCPUs (AMD EPYC), summing to 8.9 min.", "BoltzTraP2, band interpolation and Boltzmann transport (24 atoms, 8 bands, 64 irreducible k-points): 4 s on 4 vCPUs (Intel Xeon).", "Together these used 2.4 vCPU-hours."]}}